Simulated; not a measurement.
{"formula": "BiSe2", "space_group": "C2/m", "property": "point defect", "of": {"defect": "I on Se's site", "site": ["Se", "4i", 0.3126, 0, 0.3795]}, "method": {"name": "r²SCAN+rVV10 supercell at one k-point, searched from several starting structures in PBEsol, corrected for its size, and set against HSE06's band edges", "program": "VASP 6.6.1, with our DFT code for the band edges and the permittivity, and pydefect 0.10.1 for the correction"}, "notes": ["Charges from +1 to −1 were calculated, in a supercell of 48 atoms whose images lie 10.9 Å apart. There, at one mean-value k-point, away from Γ, VASP relaxed 13 defect structures with PBEsol, and then, with r²SCAN+rVV10, the best at each charge that the defect held. A relaxation stops, often at its first step in the second functional, once it is predicted to gain under 4 meV more in the first or 8 meV in the second, and that gain is counted. One that runs out of steps may have up to 50 meV left. The size correction (after Kumagai and Oba) uses a static permittivity of 16 to 101 by axis, from our DFT code's perturbation theory with r²SCAN. That functional gives this crystal a direct gap of only 0.54 eV, so the permittivity is a rough one, from a coarse k-mesh that avoids the points of high symmetry. Of two sites it is on the one that is lowest at a charge of +1, by 0.39 eV in PBEsol. Its other charges were started only there, and on another site its levels may differ.", "I₂ is taken as no richer than at 1000 K and 1 bar, and all else is at 0 K.", "Only the nearest neighbours are listed, so longer bonds may be left out.", "The remaining notes are on the crystal's structure and ground state.", "A crystal with this formula and space group has been made, but this one began from another, predicted structure, and needn't have the same arrangement of atoms.", "The ground state's two gaps alone don't show whether spin–orbit coupling has inverted the bands.", "Without spin–orbit coupling, the gap in r²SCAN+rVV10 of a compound of Pb, Bi or Po can be far wider than the real one, as it is in PbTe and Bi₂Te₃.", "With spin–orbit coupling a gap in r²SCAN+rVV10 is usually too narrow, unless the bands are inverted, so it needn't be nearer the real one than the gap without."], "caution": "Some of these results are doubtful; see the notes after them.", "structure": {"cell": {"a": 10.944, "b": 4.174, "c": 9.276, "beta": 127.7}, "sites": [["Bi", "4i", 0.0419, 0, 0.3251], ["Se", "4i", 0.3126, 0, 0.3795], ["Se", "4i", 0.4181, 0, 0.0426]], "relaxed_in": "r²SCAN+rVV10", "starting_structure": "a calculated one from the Alexandria database"}, "values": {"host_band_gap_eV": 0.79, "stable_charges": [1, 0], "transition_levels": [{"charges": "+1/0", "above_valence_band_eV": 0.79, "below_conduction_band_eV": 0.0, "kind": "shallow donor"}], "formation_energy_with_fermi_level_at_valence_band_top_eV": {"+1": 0.66, "0": 1.45, "-1": 2.5}, "formation_energy_with_fermi_level_in_mid_gap_eV": 1.06, "growth_for_these_energies": {"favours_the_defect": "most", "chemical_potentials_from_elements_at_0_K_eV": {"I": -1.06, "Se": 0.0}, "in_equilibrium_with": ["the phases into which the crystal would decompose, in its place", "I₂ gas at 1000 K and 1 bar", "elemental Se"]}}, "ground_state": {"method": "r²SCAN+rVV10", "program": "our DFT code", "energy_above_hull_meV_per_atom": 41, "magnetic_order": "none"}, "notes_on_the_results": {"notes": ["Aligned by the mean electrostatic potential, HSE06's valence-band top lies 0.18 eV below r²SCAN+rVV10's, and its conduction-band bottom 0.11 eV above r²SCAN+rVV10's, whose gap is 0.50 eV with the supercell's settings. These values leave out spin–orbit coupling, which narrows the ground state's gap by 0.36 eV. Unless it is said below, a deep level stays put while those edges move, so its depth changes by that edge's shift.", "The level (+1/0) is shallow: no deeper state of its electron was found by a search that began in PBEsol, and a hydrogen-like model with a calculated band mass of 0.18 free-electron masses binds it by under 0.01 eV. No negative state was found to be stable in the gap (though the crossing (+1/−1) lies only 0.13 eV inside the conduction band).", "At a charge of +1, it has 5 Bi at 3.04 to 3.58 Å and 3 Se at 3.42 to 3.57 Å, where Se had 5 Bi at 2.68 to 3.53 Å and 2 Se at 3.26 to 3.74 Å, and lies 0.3 Å off the site.", "At a charge of −1 it or the atoms near it can rearrange, but the best such structure that was found misses being stable by 0.25 eV where it comes nearest: it has 5 Bi at 3.24 to 3.68 Å and 7 Se at 3.46 to 3.95 Å, where Se had 5 Bi at 2.68 to 3.53 Å and 6 Se at 3.26 to 4.03 Å, and lies 0.3 Å off the site, and one Bi atom has moved 1.0 Å away from the defect's site.", "These energies put the crystal 41 meV per atom above its competing phases of other formulas, so it is taken as level with them, which narrows the chemical potentials' range or fixes them.", "The remaining notes are on the crystal's structure and ground state.", "Another structure of this formula, one from the Materials Project in space group C2/m too but with its atoms arranged differently, lies 26 meV per atom below the crystal."], "on_the_method": {"known_error": "Twenty donors' levels were 0.15 eV from measured ones on average, but the seven deeper than 0.1 eV were 0.4 off and the worst 1.4; formation energies were 0.5 eV off for Schottky and Frenkel pairs, nearly all in halides, and a like calculation of neutral oxygen vacancies was 0.8 eV off."}}, "run_times": {"this_property": ["Our DFT code, r²SCAN single point, 2 runs (6 atoms): 7 s (72 k-points) and 15 s (240 k-points) on 4 vCPUs (AMD EPYC).", "Our DFT code, r²SCAN single point with band energies (6 atoms, 160 k-points, bands at 226 k-points): 12 s on 16 vCPUs (AMD EPYC).", "Our DFT code, r²SCAN single point with band energies, 2 runs (6 atoms, 160 k-points): 14 s (bands at 60 k-points) and 18 s (bands at 101 k-points) on 4 vCPUs (AMD EPYC).", "Our DFT code, HSE06 single point with band energies (6 atoms, 108 k-points, bands at 9 k-points): 2.4 min on 16 vCPUs (Intel Xeon).", "Our DFT code, r²SCAN single point with band energies (6 atoms, 135 k-points, bands at 4 k-points): 14 s on 4 vCPUs (Intel Xeon).", "Our DFT code, r²SCAN DFPT permittivity and Born charges with their ground state (6 atoms, 60 k-points): 2.0 min on 16 vCPUs (Intel Xeon).", "Our DFT code, r²SCAN DFPT Γ-point phonons with their ground state (6 atoms, 60 k-points): 3.4 min on 16 vCPUs (Intel Xeon).", "pydefect, finite-size charge corrections, 19 runs: 2 to 4 s each on 4 vCPUs (Intel Xeon), summing to 53 s.", "Its runs, timed or not, include those on the perfect crystal, and any on an element, but not those behind its hull of competing phases."]}}